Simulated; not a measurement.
{"formula": "FrEuSiS4", "space_group": "P2_12_12_1", "property": "Mössbauer parameters", "of": {"nucleus": "151Eu"}, "method": {"name": "r²SCAN+rVV10", "program": "dft", "known_error": "In our tests its isomer shifts missed 26 measured ones by 1.3 mm/s on average, of a range of 14."}, "notes": ["The parameters are for atoms at rest. Velocities are for the γ ray of 21.54 keV. The coupling is eQVzz, for the ground level's tabulated quadrupole moment Q of +903 mb (Stone, IAEA, INDC(NDS)-0833, 2021).", "The isomer shift is against EuF₃, from the density at the nucleus by a straight line that is fitted to the measured shifts of 26 sites. It spreads the shifts of Eu(II) about half as widely again as they are measured. For Eu(III) it has held only in oxides and a fluoride. Beside Cl and Br, r²SCAN left that ion partly divalent, and its shift 4 mm/s too low. We haven't compared this nucleus's calculated couplings with measured ones.", "Spin–orbit coupling is left out, which can move the gradients at and beside Eu. In our tests it moved some heavy elements' by next to nothing, and Bi's in Bi₂Se₃ by over half.", "The gradients are those of the magnetic state, whose order, uneven filling of the orbitals or slight distortion can give a site a gradient or an asymmetry that the structure's symmetry forbids.", "The remaining notes are on the crystal's structure and ground state.", "Nearly all the compounds of Fr from which the hull is built are copies of like elements' compounds, so a missing competing phase is likelier than usual.", "r²SCAN puts Eu's filled 4f levels too high, which narrows the gap of a compound of divalent Eu or closes it, and its volume can be 5% too small. It also binds trivalent Eu too weakly, by about 0.6 eV for each Eu atom beyond its usual error, in our test against measurement.", "Beside the open 4f shell of trivalent Ce, Eu or Yb, the gap in r²SCAN+rVV10 usually opens at the 4f levels, and was 4 to 8 times too narrow in our tests on five oxides.", "r²SCAN+rVV10 can choose the wrong magnetic order, or give one to a crystal that really has none."], "caution": "The crystal's structure or ground state is in some doubt; see the notes after the results.", "values": {"sites": {"Eu": {"isomer_shift_mm_per_s": -3.1, "quadrupole_coupling_mm_per_s": null}}}, "structure": {"cell": {"a": 6.458, "b": 6.793, "c": 17.876}, "sites": [["Fr", "4a", 0.0022, 0.011, 0.4679], ["Eu", "4a", 0.2117, 0.0278, 0.7262], ["Si", "4a", 0.2158, 0.5208, 0.3343], ["S", "4a", 0.0438, 0.0177, 0.0946], ["S", "4a", 0.0668, 0.2506, 0.8552], ["S", "4a", 0.1134, 0.5716, 0.223], ["S", "4a", 0.1117, 0.7445, 0.8448]], "relaxed_in": "r²SCAN+rVV10", "starting_structure": "a guess, made by putting other elements into another crystal's structure, with its cell estimated from like compounds, by learned potentials and a fit to DFT's volumes"}, "ground_state": {"method": "r²SCAN+rVV10", "program": "dft", "energy_above_hull_meV_per_atom": 0, "magnetic_order": "ferromagnetic", "kind_of_order_is_decided_in_this_method": false}, "notes_on_the_results": {"notes": ["At Eu the calculation gives a quadrupole coupling eQVzz of −4.71 mm/s, from Vzz = −3.75 at 69° to its shortest bond (to S) and η = 0.74, with Vzz in 10²¹ V/m².", "No quadrupole coupling is given as a value, since the f shell isn't half full, and this calculation can't be relied on for which of its orbitals are filled.", "No hyperfine field is given, since in our tests at Eu and Gd its contact part was 3 to 8 times the whole measured field.", "The remaining notes are on the crystal's structure and ground state.", "Its Eu has a moment of about 6 μB, which marks it as trivalent, or nearly so. The real trivalent ion has no moment in its ground state, since its orbital moment, which is left out here, cancels its spin. r²SCAN+rVV10 also puts its one empty majority-spin 4f level at or just above the Fermi level, which closes any real gap or makes it far too narrow.", "The magnetic order is undecided, since the lowest states are too close to rank with confidence."]}, "run_times": {"this_property": ["r²SCAN+rVV10 single point with electric field gradients (28 atoms, 64 k-points, spin-polarised): 4.0 min on 16 vCPUs (Intel Xeon)."]}}